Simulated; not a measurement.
{"formula": "Na3Y2NpS6", "space_group": "C2/m", "property": "relaxed structure and formation energy", "method": {"name": "r²SCAN", "program": "dft", "known_error": "On compounds of Pa to Cm in our tests, with or without rVV10, it missed over 50 measured formation enthalpies by 0.07 to 0.08 eV per atom and 147 volumes by 2.2% on average."}, "notes": ["A learned potential took the relaxation's first steps, and DFT finished it. No distortion of lower symmetry was looked for, except any that an order of spins or orbitals brings, so the crystal may be unstable against one.", "The values with spin–orbit coupling rest on a further run, with no atom moved and the spins started along c. All the others leave it out. With Pa to Cm we haven't tested the coupling's effect on the formation energy against measurement, and it can differ much between functionals and between programs.", "The hull is built from a list of measured and predicted phases of these elements, in the same method. Most of those were relaxed by a learned potential and then loosely by DFT, which in a few left the potential's cell as it was.", "In our tests the cohesive energies of 22 transition metals missed by 0.4 eV per atom on average, and a compound carries its elements' errors in proportion.", "In our tests the cohesive energies of Th to Cm missed by up to 1 eV per atom.", "A label such as Na1 counts that element's sites, in the structure's order.", "The formation energy is relative to bcc Na, hcp Y (ferromagnetic in r²SCAN, unlike the real metal; the moments lower that metal by about 40 meV per Y atom), α-Np and orthorhombic S₈.", "Our list of phases has no other structure of this formula, so none was compared.", "A partly filled 5f shell has several states in r²SCAN, and a calculation can end in one that is up to 0.1 eV per atom above the lowest, with another gap and another ranking of the magnetic orders.", "The moments on neptunium are the spins alone, without the orbital moment, which opposes the spin and is usually as large or larger. The real moments on neptunium, and their order, may be quite different, or they may vanish.", "Neptunium has no stable isotope, so this crystal is radioactive.", "With spin–orbit coupling a gap in r²SCAN is usually too narrow, so it needn't be nearer the real one than the gap without.", "r²SCAN can choose the wrong magnetic order, or give one to a crystal that really has none."], "caution": "Some of these results are doubtful; see the notes after them.", "values": {"formation_energy_eV_per_atom": -2.071, "energy_above_hull_meV_per_atom": 2, "cohesive_energy_eV_per_atom": 4.87, "band_gap_eV": 1.11, "gap_is_direct": false, "least_direct_gap_eV": 1.14, "density_g_per_cm3": 4.04, "volume_Å3_per_atom": 23.17, "magnetic_order": "antiferromagnetic", "kind_of_order_is_decided_in_this_method": true, "net_moment_μB_per_formula_unit": 0.0, "formation_energy_with_spin_orbit_eV_per_atom": -2.055, "band_gap_with_spin_orbit_eV": 1.01, "dimensions_of_bonding": 3, "is_polar": false, "nearest_neighbours_Å": {"Y–S": 2.75, "Np–S": 2.81, "Na–S": 2.89}, "neighbours": {"Na1": "6 S (2 at 2.89 and 4 at 2.95 Å) [NaS₆ octahedron, angles 86 to 94°]", "Na2": "6 S (2 at 2.89 and 4 at 2.95 Å) [NaS₆ octahedron, angles 86 to 94°]", "Y": "6 S (2 at 2.75 and 4 at 2.76 Å) [YS₆ octahedron, angles 86 to 92°]", "Np": "6 S (4 at 2.81 and 2 at 2.82 Å) [NpS₆ octahedron, angles 86 to 94°]", "S1": "2 Y at 2.76 Å, 1 Np at 2.82 Å and 3 Na (1 at 2.89 and 2 at 2.95 Å)", "S2": "2 Y at 2.75 and 2.76 Å, 1 Np at 2.81 Å and 3 Na (1 at 2.89 and 2 at 2.95 Å)"}, "lowest_mixture_of_other_formulas": [{"formula": "NaYS2", "space_group": "R-3m", "share_of_atoms": 0.667, "formation_energy_eV_per_atom": -2.146, "structure_is_from": "the Materials Project"}, {"formula": "NaNpS2", "space_group": "R-3m", "share_of_atoms": 0.333, "formation_energy_eV_per_atom": -1.927, "structure_is_from": "OQMD"}], "energy_above_that_mixture_meV_per_atom": 2}, "structure": {"cell": {"a": 6.965, "b": 12.051, "c": 7.017, "beta": 109.26}, "sites": [["Na", "2a", 0, 0, 0], ["Na", "4g", 0, 0.3329, 0], ["Y", "4h", 0, 0.1661, 0.5], ["Np", "2d", 0, 0.5, 0.5], ["S", "4i", 0.237, 0, 0.7309], ["S", "8j", 0.2469, 0.3302, 0.7297]], "relaxed_in": "r²SCAN", "before_relaxation": {"source": "a calculated one from the Alexandria database", "space_group": "C2/m", "cell": {"a": 6.946, "b": 12.023, "c": 7.072, "beta": 109.06}, "sites": [["Na", "2a", 0, 0, 0], ["Na", "4g", 0, 0.3324, 0], ["Y", "4h", 0, 0.1659, 0.5], ["Np", "2d", 0, 0.5, 0.5], ["S", "4i", 0.2406, 0, 0.7286], ["S", "8j", 0.2437, 0.3322, 0.7276]]}}, "notes_on_the_results": {"notes": ["Through its 6 S, each Na shares edges with 6 Na, 4 Y and 2 Np, and corners with 4 Y and 2 Np. Through its 6 S, Y shares edges with 6 Na, 3 Y and 3 Np, and corners with 6 Na. Through its 6 S, Np shares edges with 6 Na and 6 Y, and corners with 6 Na.", "Its gap is called direct or indirect in the zone of the magnetic cell, which is 4 times as large as the crystal's primitive cell and folds its bands. r²SCAN puts the filled 5f levels of neptunium too high and the empty ones too low, so the real gap may be much wider than r²SCAN's.", "Its band edges weren't searched for again with spin–orbit coupling, so its gap with that may be too wide."]}, "run_times": {"relaxation_and_ground_state": ["The learned potential PET-OMat, first guess at the structure, which DFT may not use (12 atoms): 7 s on 4 vCPUs (AMD EPYC).", "r²SCAN single point, 10 runs (spin-polarised): from 16 s (12 atoms, 36 k-points, light settings) to 53 s (24 atoms, 12 k-points, light settings) on 4 vCPUs (AMD EPYC), summing to 4.6 min.", "r²SCAN single point, 7 runs (spin-polarised): from 15 s (24 atoms, 18 k-points, light settings) to 2.5 min (24 atoms, 96 k-points) on 16 vCPUs, summing to 8.5 min.", "r²SCAN single point, 2 runs (48 atoms, spin-polarised): 8.3 min (36 k-points) and 12 min (48 k-points) on 32 vCPUs (AMD EPYC).", "r²SCAN relaxation, 2 runs (spin-polarised): 39 s (24 atoms, 24 k-points, 2 steps) and 2.5 min (12 atoms, 84 k-points, 6 steps) on 16 vCPUs (Intel Xeon).", "r²SCAN single point, with its SCF unconverged (48 atoms, 48 k-points, spin-polarised): 12 min on 16 vCPUs (Intel Xeon).", "r²SCAN single point with band energies, with its SCF unconverged, 6 runs (48 atoms, 48 k-points, spin-polarised): from 16 min to 46 min (both of those: bands at 59 k-points) on 16 vCPUs, summing to 3.1 h.", "r²SCAN single point with band energies, 3 runs (48 atoms, 48 k-points, spin-polarised): from 24 min (bands at 76 k-points) to 39 min (bands at 59 k-points) on 32 vCPUs, summing to 1.7 h.", "r²SCAN single point with band energies (48 atoms, 8 k-points, bands at 11 k-points, spin-polarised): 9.9 min on 16 vCPUs (Intel Xeon).", "r²SCAN+SOC single point with band energies (48 atoms, 8 k-points, bands at 11 k-points): 73 min on 32 vCPUs (Intel Xeon).", "Together these used 162 vCPU-hours."]}}